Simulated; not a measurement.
{"formula": "YPO4", "space_group": "I4_1/amd", "property": "point defect", "of": {"defect": "Cl on O's site"}, "method": {"name": "r²SCAN supercell at one k-point, searched from several starting structures in PBEsol, corrected for its size, and set against HSE06's band edges", "program": "VASP 6.6.1, with our DFT code for the band edges and the permittivity, and pydefect 0.10.1 for the correction", "known_error": "Twenty donors' levels were 0.15 eV from measured ones on average, but the seven deeper than 0.1 eV were 0.4 off and the worst 1.4; formation energies were 0.5 eV off for Schottky and Frenkel pairs, nearly all in halides, and a like calculation of neutral oxygen vacancies was 0.8 eV off."}, "notes": ["Charges from +1 to −1 were calculated, in a supercell of 72 atoms whose images lie 9.8 Å apart. There, at one mean-value k-point, away from Γ, VASP relaxed twelve defect structures with PBEsol, and then, with r²SCAN, the best at each charge that the defect held. A relaxation stops, often at its first step in the second functional, once it is predicted to gain under 4 meV more in the first or 8 meV in the second, and that gain is counted. One that runs out of steps may have up to 50 meV left. The size correction (after Kumagai and Oba) uses a static permittivity of 8.2 to 9.3 by axis.", "The remaining notes are on the crystal's structure and ground state.", "The gap in r²SCAN is typically 20 to 30% too narrow, by our tests."], "caution": "Some of these results are doubtful; see the notes after them.", "structure": {"origin_choice": 2, "cell": {"a": 6.904, "c": 6.026}, "sites": [["Y", "4a", 0, 0.75, 0.125], ["P", "4b", 0, 0.25, 0.375], ["O", "16h", 0, 0.0754, 0.2157]], "relaxed_in": "r²SCAN", "starting_structure": "a measured one from the Crystallography Open Database"}, "values": {"host_band_gap_eV": 7.82, "stable_charges": [1, -1], "transition_levels": [{"charges": "+1/-1", "above_valence_band_eV": 4.5, "below_conduction_band_eV": 3.33}], "formation_energy_with_fermi_level_at_valence_band_top_eV": {"+1": -0.95, "0": 3.93, "-1": 8.04}, "formation_energy_with_fermi_level_in_mid_gap_eV": 2.96, "growth_for_these_energies": {"favours_the_defect": "most", "chemical_potentials_from_elements_at_0_K_eV": {"Cl": -1.2, "O": -3.22}, "in_equilibrium_with": ["Cl₂ gas at 1000 K and 1 bar", "elemental P", "solid YCl₃ from the Materials Project"]}, "capture_of_a_carrier": {"charge_before": -1, "captures": "hole", "zero_phonon_line_eV": 4.11, "relaxation_energy_eV": 1.84, "mean_phonon_energy_meV": 73, "huang_rhys_factor": 25.2, "classical_barrier_to_nonradiative_capture_eV": 0.7, "emission_peak_if_radiative_eV": 2.27, "emission_width_at_300_K_eV": 0.92}}, "ground_state": {"method": "r²SCAN", "program": "our DFT code", "energy_above_hull_meV_per_atom": 0, "magnetic_order": "none"}, "notes_on_the_results": {"notes": ["Aligned by the mean electrostatic potential, HSE06's valence-band top lies 0.83 eV below r²SCAN's, and its conduction-band bottom 0.38 eV above r²SCAN's, whose gap is 6.61 eV with the supercell's settings. Unless it is said below, a deep level stays put while those edges move, so its depth changes by that edge's shift.", "The level (+1/−1) takes more than one electron at once (negative U), and there the charge 0 lies 0.39 eV higher.", "At a charge of +1, it has 1 P at 2.03 Å and 2 Y at 2.58 to 2.69 Å, where O had 1 P at 1.54 Å and 2 Y at 2.31 to 2.38 Å, and lies 0.3 Å off the site. At a charge of −1, it has 2 Y at 2.50 to 2.59 Å, 6 O at 2.74 to 2.95 Å and 1 P at 2.88 Å, where O had 1 P at 1.54 Å, 2 Y at 2.31 to 2.38 Å and 6 O at 2.41 to 2.96 Å, and one P atom has moved 1.3 Å away from the defect's site.", "At a charge of −1 the defect can capture a hole from the valence-band top, which frees 4.11 eV. The atoms then move, by 3.0 amu^½ Å in mass-weighted distance, and give 1.84 eV to phonons, so the emission peaks at 2.27 eV. Of that relaxation, 0.24 eV is the correction for the cell's size, mostly for the ions' polarisation beyond it. The motion and its forces are only those within the cell. By the forces that set off that motion, the phonons' mean energy is 73 meV, and so the Huang–Rhys factor is 25. That makes the band 0.86 eV wide at half its height in the cold, and 0.92 eV at 300 K. The two states' parabolas cross 0.70 eV up, which is the classical barrier to capture without light. Any error in HSE06's gap passes into these energies. This capture is at the level (0/−1), 4.11 eV above the valence-band top and 3.71 eV below the conduction-band bottom. That isn't among the levels above, since the state at a charge of 0 misses being stable by 0.39 eV where it comes nearest. In that state, with one unpaired electron and 41% of the atoms' spin on one P, it has 2 Y at 2.49 to 2.60 Å, 1 P at 2.66 Å and 6 O at 2.69 to 2.93 Å, where O had 1 P at 1.54 Å, 2 Y at 2.31 to 2.38 Å and 6 O at 2.41 to 2.96 Å, and one P atom has moved 1.1 Å away from the defect's site. Stiff modes rule the phonons' mean energy, so the Huang–Rhys factor is a lower bound. The hole is taken from its band's edge, though by this method it first traps itself in this crystal, by 0.53 eV, which would lower the zero-phonon line by as much. In our tests in GaN, this method's emission peaks were 0.15 to 0.9 eV too low.", "Cl₂ and O₂ are taken as no richer than at 1000 K and 1 bar, and all else is at 0 K. With the Fermi level less than 0.95 eV above the valence-band top its energy is below zero, so it would form until it had pushed the Fermi level back.", "Only the nearest neighbours are listed, so longer bonds may be left out. HSE06 often makes so wide a gap too narrow, by a few tenths of an eV or, in the widest, by over 2 eV, so levels may lie further from one edge or both than is given, and one just inside the true gap may be missed. The edges' error also passes into the formation energies of charged states, and of those with a shallow or localised carrier.", "The remaining notes are on the crystal's structure and ground state.", "Learned potentials relaxed some other structures of this formula and put them higher, and DFT didn't calculate them, so one may still be lower."]}, "run_times": {"this_property": ["Our DFT code, r²SCAN single point (12 atoms, 4×4×4 k-mesh): 6 s on 4 vCPUs (AMD EPYC).", "Our DFT code, HSE06 single point with band energies (12 atoms, 32 k-points, bands at 3 k-points): 19 s on 16 vCPUs (AMD EPYC).", "Our DFT code, r²SCAN single point with band energies (12 atoms, 5×5×5 k-mesh, bands at 4 k-points): 7 s on 4 vCPUs (AMD EPYC).", "Our DFT code, r²SCAN DFPT Γ-point phonons, permittivity and Born charges with their ground state (12 atoms, 4×4×4 k-mesh, further k-points of its own for the field's response): 24 s on 16 vCPUs (Intel Xeon).", "pydefect, finite-size charge corrections, 11 runs: 2 to 3 s each on 4 vCPUs (AMD EPYC), summing to 27 s.", "Its runs, timed or not, include those on the perfect crystal, and any on an element, but not those behind its hull of competing phases."]}}